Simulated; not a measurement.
{"formula": "FePd3", "space_group": "Pm-3m", "property": "vacancy", "of": {"defect": "Fe vacancy", "charge": 0}, "method": {"name": "r²SCAN supercell, relaxed in a fixed cell", "program": "dft", "known_error": "In 25 pure metals the vacancy's energy was 0.3 eV from the measured one on average and up to 1.1 eV off; no alloy or metallic compound was checked, and of magnetic compounds only two oxides, whose O vacancies were 0.3 and 0.9 eV too high."}, "notes": ["It is in a ferromagnetic supercell of 48 atoms that repeats every 9.5 Å.", "In the compound the chemical potential of Fe is at most its element's, and wherever it is lower, the vacancy costs less by as much.", "The remaining notes are on the crystal's structure and ground state.", "r²SCAN puts the magnetic metals Cr, Fe and Co too low in energy beside many of their compounds, so one that has been made can seem unstable, most of all where that element is among its competing phases.", "r²SCAN can give a metal moments that are too large, or that the real one lacks, and can choose the wrong order."], "structure": {"cell": {"a": 3.861}, "sites": [["Fe", "1a", 0, 0, 0], ["Pd", "3c", 0, 0.5, 0.5]], "relaxed_in": "r²SCAN", "starting_structure": "a calculated one from the Materials Project"}, "values": {"formation_energy_with_its_atom_put_in_its_element_eV": 1.6, "the_same_with_no_atom_moved_eV": 1.62, "element_as": "ferromagnetic bcc Fe (space group Im-3m)", "change_of_net_moment_muB": -3.6}, "ground_state": {"method": "r²SCAN", "program": "dft", "energy_above_hull_meV_per_atom": 2, "magnetic_order": "ferromagnetic"}, "notes_on_the_results": {"notes": ["Relaxing moves the nearest atoms: 12 Pd by 0.01 Å outwards on average.", "A learned potential (PET-OMat) gave DFT its first guess, and found no other low minimum by pushing the atoms around this vacancy."]}, "run_times": {"this_property": ["The learned potential PET-OMat, relaxations of a supercell with a vacancy (47 atoms, 1 defect position): 19 s on 16 vCPUs (AMD EPYC).", "r²SCAN relaxation in a fixed cell, 2 runs (3×3×3 k-mesh, spin-polarised, 4 steps): 55 s (47 atoms) and 62 s (48 atoms) on 16 vCPUs (AMD EPYC).", "r²SCAN single point, 2 runs (4 atoms, spin-polarised): 5 s (324 k-points) and 23 s (2,592 k-points) on 4 vCPUs (AMD EPYC).", "r²SCAN single point, 2 runs (47 atoms, spin-polarised): 32 s (3×3×3 k-mesh) and 3.5 min (6×6×6 k-mesh) on 16 vCPUs (AMD EPYC).", "Together these used 1.7 vCPU-hours.", "Its runs, timed or not, include those on the perfect crystal, but not any shared ones behind its element's energy."]}}